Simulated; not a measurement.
{"formula": "NiO", "space_group": "Fm-3m", "property": "sound speeds, the Debye temperature, and rough estimates of the thermal conductivity", "method": {"name": "Christoffel's equation for sound, starting from the crystal as relaxed in PBEsol", "program": "dft", "run_in": "PBEsol", "by_quantity": ["Debye temperature, longitudinal speed of sound, transverse speed of sound: PBEsol, from the elastic constants"], "in_general": "The elastic constants, from strained cells in the ground state's own method, give the speeds and the Debye temperature. Cahill's model gives the conductivity of a glass, and Slack's formula a rough one for the crystal, with no scattering calculated and the anharmonicity guessed from Poisson's ratio. In our test on 51 measured crystals, with r²SCAN's elastic constants, Slack's was typically off by a factor of 2.6, either way. The ground state's own program gives the stresses. Our own scripts fit the elastic constants to them, and apply the published formulas."}, "values": {"longitudinal_sound_speed_of_a_polycrystal_in_km/s": 6.77, "shear_sound_speed_of_a_polycrystal_in_km/s": 3.28, "Debye_mean_of_the_sound_speeds_in_km/s": 3.62, "highest_sound_speed_in_any_direction_in_km/s": 7.44, "lowest_sound_speed_in_any_direction_in_km/s": 2.74, "acoustic_impedance_of_a_polycrystal_in_MRayl": 48.0, "Debye_temperature_from_the_elastic_constants_in_K": 524, "least_lattice_thermal_conductivity_at_300_K_by_Cahill's_model_in_W/(m_K)": 1.38, "lattice_thermal_conductivity_at_300_K_by_Slack's_formula_in_W/(m_K)": 15.7}, "structure": {"cell": {"a": 4.12}, "sites": [["Ni", "4a", 0, 0, 0], ["O", "4b", 0.5, 0.5, 0.5]], "relaxed_in": "PBEsol", "starting_structure": "a measured one from the Crystallography Open Database"}, "notes_on_the_results": {"notes": ["Sound, from the elastic constants by the DFT code's PBEsol: in a polycrystal 6.77 km/s lengthwise and 3.28 in shear, from a bulk modulus of 223 GPa, a shear modulus of 76.2 GPa and a density of 7.10 g/cm³. Its acoustic impedance is 48.0 MRayl.", "The three waves' speeds in km/s are 7.44, 2.74 and 2.74 along a. Over all directions they range from 2.74 to 7.44.", "Debye temperature: 524 K, from a mean speed of 3.62 km/s, which is over the single crystal's directions and weights the slowest waves most.", "Cahill's model gives 1.38 W/(m K) at 300 K for the conductivity that its lattice would have as a glass, which is roughly the least that it could have.", "Slack's formula gives 16 W/(m K) at 300 K, for 2 atoms in the primitive cell and a Grüneisen parameter of 2.11, which is only guessed from Poisson's ratio, 0.35. No scattering of phonons was calculated."]}, "run_times": {"this_calculation": ["PBEsol relaxation in a fixed cell for the elastic constants, 4 runs (4 atoms, 1,372 k-points, spin-polarised, 1 step): 4 to 5 s each on 16 vCPUs (Intel Xeon), summing to 18 s.", "PBEsol relaxation in a fixed cell for the elastic constants (4 atoms, 1,372 k-points, spin-polarised, 1 step): 14 s on 4 vCPUs (Intel Xeon).", "Together these used 5.7 vCPU-minutes."]}}